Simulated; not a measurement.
{"formula": "Sr3TiMo2O9", "space_group": "C2", "property": "magnetic ground state among collinear orders", "method": {"name": "r²SCAN+U (U = 1.4 eV on Ti and 2.7 eV on Mo)", "program": "dft", "known_error": "On oxides and halides with a U in our tests, it told rightly whether a magnet has a net moment or is an antiferromagnet in 158 of 184, missed measured ordered moments by 0.3 μB on average, and gave an order to 10 of 11 that really have none. Its competing phases and elements may have used one too. Put on one zero, their energies agreed within 0.13 meV per atom in nine of ten, but about one magnetic run in fifty ended in another state."}, "notes": ["The moments are spins alone, and a site's is that within a sphere whose radius is about 0.4 of its atom's shortest bond. That holds only a third to three quarters of a 4d or 5d ion's spin.", "The gap in r²SCAN+U may be too narrow, but a U on Mo or W can also open a gap in a crystal that is really a metal.", "With a U, an order of the d orbitals can distort a crystal far more than it really does."], "caution": "Some of these results are doubtful; see the notes after them.", "values": {"magnetic_order": "antiferromagnetic", "kind_of_order_is_decided_in_this_method": true, "net_moment_μB_per_formula_unit": 0.0, "site_moments_μB": {"Mo": [1.0, -1.0]}, "list_of_orders": [{"order": "the ground state's order (spins opposed in none of the Mo–Mo pairs at 3.94 Å, all at 4.02 Å, 2/3 at 5.61 Å, all at 5.63 Å and none at 5.66 Å)", "energy_meV_per_magnetic_atom": -95}, {"order": "spins opposed in none of the Mo–Mo pairs at 3.94 Å, all at 4.02 Å, all at 5.61 Å, none at 5.63 Å and none at 5.66 Å", "energy_meV_per_magnetic_atom": -80}, {"order": "spins opposed in all of the Mo–Mo pairs at 3.94 Å, none at 4.02 Å, 2/3 at 5.61 Å, all at 5.63 Å and none at 5.66 Å", "energy_meV_per_magnetic_atom": -22}, {"order": "spins opposed in all of the Mo–Mo pairs at 3.94 Å, all at 4.02 Å, 1/3 at 5.61 Å, all at 5.63 Å and none at 5.66 Å", "energy_meV_per_magnetic_atom": -20}, {"order": "parallel spins", "energy_meV_per_magnetic_atom": 0}]}, "structure": {"cell": {"a": 9.69, "b": 5.657, "c": 6.905, "beta": 90.84}, "sites": [["Sr", "2a", 0, 0, 0], ["Sr", "4c", 0.1676, 0.4997, 0.6628], ["Ti", "2b", 0, 0.0013, 0.5], ["Mo", "4c", 0.1659, 0.4995, 0.1687], ["O", "2a", 0, 0.5075, 0], ["O", "4c", 0.0793, 0.2364, 0.336], ["O", "4c", 0.0807, 0.746, 0.3377], ["O", "4c", 0.1675, 0.9919, 0.6615], ["O", "4c", 0.2479, 0.2588, 0.9975]], "relaxed_in": "r²SCAN+U (U = 1.4 eV on Ti and 2.7 eV on Mo)", "starting_structure": "a guess, made by putting other elements into another crystal's structure, and relaxing or resizing it with learned potentials"}, "ground_state": {"method": "r²SCAN+U", "program": "dft", "energy_above_hull_meV_per_atom": 9}, "notes_on_the_results": {"notes": ["By their coarse meshes of k-points, the list's energies can be several meV off.", "The crystal's relaxation began in space group P-3m1 with 15 atoms in the primitive cell, and didn't keep that symmetry.", "Spins are parallel out to 3.94 Å, and opposed in all of the Mo–Mo pairs at 4.02 Å and in 2/3 at 5.61 Å. The pairs that O bridges at over 140° are Mo–O–Mo at 3.94 Å (177°), all parallel; and Mo–O–Mo at 4.02 Å (177°), all opposed.", "This is the lowest state found from 16 collinear starts. The list's distances and energies, per Mo, are from rougher runs with fewer k-points, on one structure close to the final one. With the two compared states relaxed and with the full k-points, this state lies 85 meV per Mo below parallel spins. The list leaves out further states, from −9.1 up.", "The electrons with a U may settle in several states, and this is the lowest that a search found in this cell. The orbitals with a U have less symmetry than the starting structure, and the atoms were free to follow. A run that starts from free atoms' orbitals, with high parallel spins, ends instead in a metal. That lies 7 meV per atom above the lowest state that a search of the orbitals finds, with both on a starting guess that a learned potential had relaxed and DFT hadn't."]}}